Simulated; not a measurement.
{"formula": "BaCd2", "space_group": "Imma", "property": "phonon-limited electrical resistivity", "method": {"name": "Harmonic phonons and their coupling to the electrons by linear response in r²SCAN, without spin–orbit coupling, and then the Boltzmann equation, whose result our own script scales to the converged plasma energy", "program": "dft", "known_error": "In our tests it gave 0.35 to 1.6 times the measured resistivities of 37 compounds, and typically 0.85 times."}, "notes": ["The mesh of phonons stands for a supercell 14 Å wide. The electrons' smearing of 0.4 eV, with which the phonons were calculated, can hide a weak charge-density wave. For the sums over the Fermi surface, the phonons and their coupling were interpolated onto a much denser mesh.", "The resistivity that is given without an axis is the inverse of the conductivity's mean over directions, the mean free path is a mean too, and the plasma energy a root mean square.", "In our tests on 20 superconductors, λ in r²SCAN was typically 1.5 times the value inferred from experiment."], "caution": "Some of these results are doubtful; see the notes after them.", "values": {"resistivity_300K_microohm_cm": 76, "resistivity_by_axis_300K_microohm_cm": {"a": 62, "b": 95, "c": 80}, "resistivity_rise_300K_percent_per_K": 0.34, "resistivity_77K_microohm_cm": 18, "resistivity_of_8nm_wire_along_best_of_three_axes_300K_microohm_cm": 92, "current_weighted_mean_free_path_300K_nm": 4.9, "drude_lifetime_300K_fs": 8.0, "electronic_thermal_conductivity_by_wiedemann_franz_300K_W_per_m_K": 9.6, "plasma_energy_eV": 2.8, "plasma_energy_by_axis_eV": {"a": 3.2, "b": 2.5, "c": 2.7}, "root_mean_square_fermi_speed_1e6_m_per_s": 0.41, "states_of_both_spins_at_fermi_level_per_eV_per_atom": 0.57, "electron_phonon_coupling_lambda": 0.51, "transport_electron_phonon_coupling": 0.55, "phonon_energy_below_which_half_of_the_transport_coupling_lies_meV": 6.7, "phonon_energy_below_which_half_of_the_resistivity_at_77K_lies_meV": 6.5}, "structure": {"cell": {"a": 5.292, "b": 8.455, "c": 8.541}, "sites": [["Ba", "4e", 0, 0.25, 0.0522], ["Cd", "8h", 0, 0.0669, 0.663]], "relaxed_in": "r²SCAN", "starting_structure": "a calculated one from the Materials Project"}, "ground_state": {"method": "r²SCAN", "program": "dft", "energy_above_hull_meV_per_atom": 0, "magnetic_order": "none"}, "notes_on_the_results": {"notes": ["In μΩ cm, the resistivity is 1207 times the transport coupling, λ_tr, over the square of the plasma energy in eV, times 0.99 for how fully 300 K excites the phonons, and times 0.93 for the rest: the current favours the states that scatter least, and the bands change within kT of the Fermi level. The rise with temperature and the value at 77 K are by Ziman's formula, which at 77 K lay 10 to 80% above the full Boltzmann equation in our tests.", "The wire is a square one along a, the best of three directions at right angles, whose walls scatter every electron diffusely. Wires in other directions may differ: in our two tests on cubic metals, they gave up to 7% more in NiAl, and about twice as much in ReO₃.", "The mean free path isn't scaled to the converged plasma energy, and its convergence with the mesh for the Fermi surface wasn't checked. With an eighth of the points on the mesh for the Fermi surface, the resistivity comes out within 1%, and the wire's differs by under 1%. The full mesh's density of states is within 3% of the converged one. The phonons' own mesh wasn't refined. At q = (0, 0.5, 0.5) and q = (0.5, 0, 0.5) in the reciprocal axes of the cell that is given, where a distortion would double the primitive cell, the phonons are merely interpolated, so an instability there could be missed."]}, "run_times": {"this_property": ["r²SCAN single point, 2 runs (6 atoms): 5 s (45 k-points) and 21 s (500 k-points) on 4 vCPUs (Intel Xeon).", "r²SCAN relaxation (6 atoms, 180 k-points, 2 steps): 9 s on 4 vCPUs (Intel Xeon).", "r²SCAN DFPT electron–phonon coupling with its ground state, Boltzmann resistivity and Eliashberg equations (6 atoms, 128 k-points, 16-point q-mesh, 3,456-point fine k- and q-mesh): 13 min on 60 vCPUs (Intel Xeon).", "Together these used 13 vCPU-hours."]}}